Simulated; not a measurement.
{"formula": "RbNaThCl6", "space_group": "P-31c", "property": "spin–orbit splittings at the band edges", "method": {"name": "r²SCAN with spin–orbit coupling", "program": "dft", "known_error": "In our tests on 11 semiconductors with no atom heavier than tellurium, r²SCAN's split-off energies were typically 5% under the measured ones (in Carrier and Wei, arXiv:cond-mat/0403409), while its gaps are usually too narrow, and its spin splittings have had only one test against measurement (Sakano et al., arXiv:1205.3005)."}, "notes": ["The bands, and so the gap, were made self-consistent with spin–orbit coupling, with no atom moved.", "The crystal has an inversion, which with time reversal keeps every level twofold, so no band's spins are split.", "Coordinates of k are in the reciprocal axes of the conventional cell.", "The remaining notes are on the crystal's structure and ground state.", "The gap of a halide in r²SCAN+rVV10 is typically 25 to 35% too narrow, by our tests."], "structure": {"cell": {"a": 7.158, "c": 13.543}, "sites": [["Rb", "2b", 0, 0, 0], ["Na", "2c", "1/3", "2/3", 0.25], ["Th", "2d", "2/3", "1/3", 0.25], ["Cl", "12i", 0.0091, 0.3764, 0.6363]], "relaxed_in": "r²SCAN+rVV10", "starting_structure": "a calculated one from the Alexandria database"}, "values": {"r²SCAN_gap_without_the_coupling_eV": 5.38, "r²SCAN_gap_with_the_coupling_eV": 5.28, "valence_top_at": "near k = (0.67, −0.33, 0.17)", "conduction_bottom_at": "Γ", "valence_spin_splitting_meV": 0, "valence_spin_splitting_coefficient_α_eV_Å": 0, "conduction_spin_splitting_meV": 0, "conduction_spin_splitting_coefficient_α_eV_Å": 0}, "ground_state": {"method": "r²SCAN+rVV10", "program": "dft", "energy_above_hull_meV_per_atom": 51, "magnetic_order": "none"}, "notes_on_the_results": {"notes": ["Without the coupling, neither edge is a threefold level that lies clear of the other bands, so no split-off energy is given."]}, "run_times": {"this_property": ["r²SCAN single point, 2 runs (18 atoms): 20 s (32 k-points) and 28 s (75 k-points) on 4 vCPUs (Intel Xeon).", "r²SCAN single point with band energies, 2 runs (18 atoms, 32 k-points): 11 s (bands at 30 k-points) and 18 s (bands at 26 k-points) on 16 vCPUs.", "r²SCAN+SOC single point with band energies (18 atoms, 32 k-points, with a search for the band edges over many further k-points): 32 s on 16 vCPUs (Intel Xeon).", "Together these used 19 vCPU-minutes."]}}